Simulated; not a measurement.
{"formula": "LaRhPdSnSb", "space_group": "P4/nmm", "property": "orbital make-up of the electronic states", "method": {"name": "r²SCAN, with Löwdin's projections of the states", "program": "our DFT code", "known_error": "In our tests on 61 crystals, our DFT code and VASP agreed within 0.05 eV on a centre and 1 point on a share nine times in ten, but another choice of orbitals often changes a share by 10 to 60% of itself, and typically moves a centre by 0.1 eV, or by 0.3 for an early metal's d and 0.7 for a metal's p."}, "notes": ["Our DFT code projects the states on free atoms' orbitals, made orthogonal by Löwdin's method, and our own script averages over energy, so counts and shares are approximate.", "A shell's centre is the mean energy of the middle 80% of its filled states, over all its element's atoms, and its marks are the means around their 10% and 90% points. Its count includes its share of the bonds, so a formally empty shell has one too.", "Energies are from the Fermi level, and states are counted down to −12 eV, or −17 for La 5d, Sn 5s, Sn 5p, Sb 5s and Sb 5p. A shell may have gaps between its marks, so its centre is a mean and needn't be a level. Weight in a distant band can pull a mark far out, and the centre too.", "Densities of states are of both spins, and are converged to about 5%, except beside narrow peaks and in dips. Those at the Fermi level are averaged over about 0.1 eV, so beside a steep edge they take in its tail.", "The rest of the states lies in shells that aren't named, such as most elements' outer s, or in no orbital, as between the atoms. Most metals' empty p shells aren't projected on, so their neighbours' counts and shares take in part of that weight.", "The d shell of La is wide enough to take in part of the neighbours' states, so its weight in the filled states and at the Fermi level can be too high.", "The f shell of La is empty in the free atom, so its count is mixed in from other states, and its weight in the filled states and at the Fermi level depends much on the projection.", "These states are calculated without spin–orbit coupling, which would split Sb 5p and Sn 5p.", "The remaining notes are on the crystal's structure and ground state.", "The magnetic orders were compared without spin–orbit coupling, which is strong on Rh, and can change which is lowest."], "caution": "The crystal's structure or ground state is in some doubt; see the notes after the results.", "values": {"filled_shells": {"La 5d": {"electrons_per_atom": 2.1, "centre_eV": -2.34, "lower_mark_eV": null, "upper_mark_eV": -0.3}, "La 4f": {"electrons_per_atom": 0.2, "centre_eV": -1.83, "lower_mark_eV": -4.7, "upper_mark_eV": -0.2}, "Rh 4d": {"electrons_per_atom": 8.4, "centre_eV": -2.64, "lower_mark_eV": -4.6, "upper_mark_eV": -1.1}, "Pd 4d": {"electrons_per_atom": 9.3, "centre_eV": -3.6, "lower_mark_eV": -5.0, "upper_mark_eV": -2.2}, "Sn 5s": {"electrons_per_atom": 1.4, "centre_eV": -7.73, "lower_mark_eV": -10.0, "upper_mark_eV": -2.2}, "Sn 5p": {"electrons_per_atom": 2.7, "centre_eV": -3.17, "lower_mark_eV": null, "upper_mark_eV": -0.7}, "Sb 5s": {"electrons_per_atom": 1.5, "centre_eV": -10.28, "lower_mark_eV": -10.8, "upper_mark_eV": -6.7}, "Sb 5p": {"electrons_per_atom": 3.3, "centre_eV": -3.8, "lower_mark_eV": -5.3, "upper_mark_eV": -0.9}}, "states_at_the_fermi_level_per_eV_per_atom": 0.49, "mean_states_per_eV_per_atom_in_ranges_from_the_fermi_level": {"−1.5 to 0 eV": 0.58, "−0.3 to 0 eV": 0.57, "0 to 0.3 eV": 0.49, "0 to 1.5 eV": 0.41}, "shares_at_the_fermi_level_percent": {"La 5d": 30, "Rh 4d": 23, "Sb 5p": 14, "Sn 5p": 12, "Pd 4d": 7, "La 4f": 4, "Sn 5s": 3, "Sb 5s": 1, "the rest": 6}, "states_at_the_fermi_level_per_eV_per_atom_of_its_element": {"La 5d": 0.72, "La 4f": 0.098, "Rh 4d": 0.57, "Pd 4d": 0.17, "Sn 5s": 0.078, "Sn 5p": 0.29, "Sb 5s": 0.024, "Sb 5p": 0.35}}, "structure": {"origin_choice": 2, "cell": {"a": 4.482, "c": 11.027}, "sites": [["La", "2c", 0.25, 0.25, 0.2382], ["Rh", "2a", 0.75, 0.25, 0], ["Pd", "2c", 0.25, 0.25, 0.6367], ["Sn", "2b", 0.75, 0.25, 0.5], ["Sb", "2c", 0.25, 0.25, 0.8734]], "relaxed_in": "r²SCAN", "starting_structure": "a calculated one from the Open Quantum Materials Database"}, "ground_state": {"method": "r²SCAN", "program": "our DFT code", "energy_above_hull_meV_per_atom": 33, "magnetic_order": "ferromagnetic", "kind_of_order_is_decided_in_this_method": false}, "notes_on_the_results": {"notes": ["Part of La 5d lies far down, among the s bands, which pull its lower mark down to −7.1 eV, so that isn't given as a value.", "Part of Sn 5p lies far down, among the s bands, which pull its lower mark down to −7.0 eV, so that isn't given as a value.", "Within 1.5 eV of the Fermi level the density of states, per eV and atom and averaged over about 0.1 eV, is highest (0.71) at the lower end of that range. Within 1.5 eV of the Fermi level it is lowest (0.16) at +1.35 eV.", "The remaining notes are on the crystal's structure and ground state.", "The magnetic order is undecided, since the lowest states are too close to rank with confidence. DFT often gives a metal weak moments that the real one lacks, so this one's may not be real."]}, "run_times": {"this_property": ["Our DFT code, r²SCAN single point with density of states (10 atoms, 256 k-points, 1,350-point k-mesh for the density of states, spin-polarised): 52 s on 16 vCPUs (AMD EPYC)."]}}